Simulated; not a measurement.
{"formula": "Nb2O2(Se2O5)(SeO3)2", "space_group": "Pc", "property": "point defect", "of": {"defect": "O vacancy", "site": ["O", "2a", 0.5879, 0.0995, 0.3288]}, "method": {"name": "DD-RSH-CAM supercell at one k-point, with the atoms held where r²SCAN left them after a search in PBEsol, and corrected for its size", "program": "VASP 6.6.1, with our DFT code for the band gap and the permittivities, and pydefect 0.10.1 for the correction", "known_error": "Seven anion vacancies' levels were 0.2 eV from measured ones on average."}, "notes": ["VASP then ran DD-RSH-CAM on three of the defect's structures and on the perfect cell, with the atoms held. Those are the states that were stable in r²SCAN or might become so, and the hybrid hasn't tested any other charge. The valence-band top is the perfect cell's highest level, moved by r²SCAN's step from its k-point to the true top, and the gap of 4.9 eV is DD-RSH-CAM's by our DFT code. DD-RSH-CAM's share of exact exchange falls from 100% at short range to 24% at long range, which is the inverse of the crystal's electronic permittivity, and is half way between at 0.4 Å. Where a band edge is made of d levels whose shell isn't full, DD-RSH-CAM's gap can be far too wide: by 1 to 3 eV in the monoxides from MnO to NiO (Liu et al., 2020, J. Phys.: Condens. Matter 32, 015502). In our tests it is 0.7 eV too wide in TiO₂, whose shell is empty, and in LiCoO₂, whose cobalt has no moment, it is 6.5 eV where HSE06 gives 4.2.", "The remaining notes are on the crystal's structure and ground state.", "The gap in r²SCAN is typically 20 to 30% too narrow, by our tests."], "caution": "Some of these results are doubtful; see the notes after them.", "values": {"host_band_gap_eV": 4.89, "stable_charges": [2, 0], "further_charges_may_be_stable": true, "transition_levels": [{"charges": "+2/0", "above_valence_band_eV": 2.75, "below_conduction_band_eV": 2.14}]}, "structure": {"cell": {"a": 11.461, "b": 6.724, "c": 7.59, "beta": 108.95}, "sites": [["Nb", "2a", 0, 0.0043, 0], ["Nb", "2a", 0.3496, 0.4932, 0.8893], ["Se", "2a", 0.0126, 0.4442, 0.7393], ["Se", "2a", 0.336, 0.0567, 0.1524], ["Se", "2a", 0.6613, 0.4824, 0.4333], ["Se", "2a", 0.6739, 0.0709, 0.7794], ["O", "2a", 0.0034, 0.0781, 0.2282], ["O", "2a", 0.011, 0.2871, 0.5592], ["O", "2a", 0.168, 0.4784, 0.8323], ["O", "2a", 0.1828, 0.0144, 0.0538], ["O", "2a", 0.3327, 0.2156, 0.3279], ["O", "2a", 0.3552, 0.4212, 0.6647], ["O", "2a", 0.3595, 0.2133, 0.9899], ["O", "2a", 0.5305, 0.4727, 0.5034], ["O", "2a", 0.5879, 0.0995, 0.3288], ["O", "2a", 0.6775, 0.246, 0.964], ["O", "2a", 0.7669, 0.4157, 0.626], ["O", "2a", 0.8205, 0.0212, 0.3891], ["O", "2a", 0.9921, 0.287, 0.9028]], "relaxed_in": "r²SCAN", "starting_structure": "a calculated one from the Materials Project"}, "ground_state": {"method": "r²SCAN", "program": "our DFT code", "energy_above_hull_meV_per_atom": 0, "magnetic_order": "none"}, "notes_on_the_results": {"notes": ["Charges from +2 to 0 were calculated, in a supercell of 76 atoms whose images lie 10.1 Å apart. There, at one mean-value k-point, away from Γ, VASP relaxed seven defect structures with PBEsol, and then, with r²SCAN, the best at each charge that the defect held. A relaxation stops, often at its first step in the second functional, once it is predicted to gain under 4 meV more in the first or 8 meV in the second, and that gain is counted. One that runs out of steps may have up to 50 meV left. The size correction (after Kumagai and Oba) uses a static permittivity of 12.0 to 19.3 by axis. Of three sites it is on the one that is lowest at a charge of +2, by 0.35 and 0.87 eV in PBEsol. Its other charges were started only there, and on another site its levels may differ. Of the 13 sites that O has, only three were calculated.", "As the Fermi level rises through the gap, the defect's charge goes from +2 to 0. (+2/0) lies 2.75 eV above the valence-band top and 2.14 eV below the conduction-band bottom. It takes more than one electron at once, but there the charge +1 lies 0.08 eV higher, so near that a negative U isn't shown. No negative state was found to be stable in the gap.", "Counting from the valence-band top, the study from r²SCAN's energies, in HSE06's gap of 3.7 eV, has (+2/0) at 1.93 eV. That puts (+2/0) 1.78 eV below HSE06's conduction-band bottom.", "At a charge of +2, its nearest Se (at first 1.63 Å away) moves about 0.6 Å outwards. At a charge of 0, its nearest Se (at first 1.63 Å away) moves about 0.2 Å inwards.", "At a charge of +2, DD-RSH-CAM leaves a force of 2.1 eV/Å, net of any in the perfect cell, on an atom, so that state might gain up to some tenths of an eV by relaxing.", "No run was made at a negative charge, since the search stops where PBEsol shows no level of the defect's own for more electrons, so such a state isn't ruled out."]}, "run_times": {"this_property": ["Our DFT code, r²SCAN DFPT permittivity and Born charges with their ground state (38 atoms, 24 k-points, further k-points of its own for the field's response): 2.3 min on 16 vCPUs (Intel Xeon).", "Our DFT code, RPA@r²SCAN dielectric matrix at one q-point with its ground state (38 atoms, 2 k-points, 2,308 empty bands, 100 eV screening cutoff): 69 s on 16 vCPUs (AMD EPYC).", "Our DFT code, DD-RSH-CAM single point (38 atoms, 18 k-points): 8.6 min on 16 vCPUs (Intel Xeon).", "Our DFT code, DD-RSH-CAM's screened stand-in single point with band energies (38 atoms, 18 k-points, bands at 1 k-point): 9.7 min on 16 vCPUs (Intel Xeon).", "Our DFT code, r²SCAN single point (38 atoms, 18 k-points): 18 s on 4 vCPUs (AMD EPYC).", "Our DFT code, HSE06 single point with band energies (38 atoms, 18 k-points, bands at 1 k-point): 8.9 min on 16 vCPUs (Intel Xeon).", "Our DFT code, r²SCAN single point with band energies (38 atoms, 36 k-points, bands at 4 k-points): 10 s on 16 vCPUs (AMD EPYC).", "Our DFT code, r²SCAN DFPT Γ-point phonons, permittivity and Born charges with their ground state (38 atoms, 24 k-points, further k-points of its own for the field's response): 11 s on one H100 GPU.", "pydefect, finite-size charge corrections, 10 runs: 1 to 3 s each on 4 vCPUs (AMD EPYC), summing to 18 s.", "Its runs, timed or not, include those on the perfect crystal, and the semilocal search for the defect's structures."]}}